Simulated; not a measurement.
{"material": "amorphous Al₄₀Hf₃₈La₂₂ oxide", "nominal_atomic_percent": {"Al": 14.87, "Hf": 14.13, "La": 8.18, "O": 62.83}, "how_its_cells_were_made": "The learned potential PET-MAD-S 1.6 cooled 6 melts of about 100 atoms (starting temperature 3800 to 4400 K) at 84 to 97 K/ps, with its pressure corrected to DFT's, to 45% of their starting temperature, and then to 300 K in a few ps. VASP, in r²SCAN+rVV10 without spin, then relaxed each glass's atoms and volume at 0 K. Springs kept the hot anions from pairing. So fast a quench leaves more disorder than a real glass has, and the composition may really crystallise or unmix.", "cell": "Number 6 of 6. One cell's values scatter about the glass's.", "atoms_in_the_cell": {"Al": 16, "Hf": 14, "La": 8, "O": 64}, "structure": {"method": "A learned potential's quench, last relaxed in r²SCAN+rVV10 by our DFT code.", "cubic_cell_side_angstrom": 10.976, "positions_angstrom": {"Al": [[10.32, 2.78, 7.47], [6.73, 10.41, 10.13], [0.7, 10.3, 6.05], [6.0, 7.5, 7.65], [2.93, 7.39, 3.2], [1.36, 2.15, 3.05], [9.0, 5.39, 8.09], [4.99, 1.91, 7.69], [4.79, 6.35, 5.17], [4.47, 4.32, 9.96], [9.23, 10.26, 3.76], [9.45, 6.12, 5.19], [5.79, 6.96, 2.34], [9.5, 10.46, 0.56], [4.46, 9.56, 2.22], [8.59, 7.54, 2.44]], "Hf": [[1.98, 3.41, 10.95], [0.17, 7.73, 10.83], [4.17, 4.04, 2.72], [8.31, 0.72, 7.21], [9.3, 2.36, 4.11], [6.37, 0.99, 1.71], [6.61, 9.29, 4.9], [0.92, 5.44, 8.92], [3.98, 0.23, 10.31], [7.71, 4.35, 2.45], [3.44, 9.82, 7.27], [1.22, 7.04, 5.68], [7.25, 6.13, 10.46], [1.07, 9.63, 2.73]], "La": [[3.91, 0.74, 4.34], [0.59, 0.52, 9.24], [6.48, 3.99, 6.25], [0.26, 5.44, 2.43], [9.14, 2.97, 10.73], [2.13, 3.47, 6.0], [9.15, 8.56, 7.85], [3.56, 7.73, 10.18]], "O": [[1.6, 8.82, 6.61], [10.08, 9.37, 10.2], [5.83, 10.28, 3.13], [4.9, 10.01, 5.79], [2.79, 4.76, 9.52], [8.49, 0.82, 3.17], [2.89, 5.68, 2.61], [7.21, 7.45, 8.98], [1.17, 3.25, 1.74], [10.29, 0.98, 0.15], [9.62, 3.57, 2.55], [0.85, 5.74, 0.15], [5.24, 9.46, 10.37], [2.27, 0.17, 6.08], [0.31, 2.34, 4.41], [9.21, 2.33, 6.16], [10.42, 4.49, 7.66], [10.12, 9.96, 2.12], [0.35, 3.52, 9.84], [4.22, 2.39, 6.18], [7.83, 4.66, 9.15], [10.19, 7.55, 5.96], [5.25, 2.21, 2.87], [1.57, 8.72, 0.91], [8.48, 5.12, 0.73], [4.23, 0.07, 1.36], [7.07, 8.31, 6.54], [3.21, 7.02, 4.95], [5.78, 7.42, 4.07], [0.09, 5.4, 4.86], [4.8, 4.71, 4.58], [1.77, 5.68, 7.05], [4.37, 7.82, 1.77], [4.42, 0.4, 8.27], [2.81, 2.88, 3.76], [9.39, 1.82, 8.62], [7.36, 2.68, 1.34], [5.91, 1.01, 10.6], [10.89, 10.14, 4.49], [2.46, 1.58, 10.38], [10.01, 7.34, 1.47], [8.24, 8.8, 3.6], [9.9, 6.57, 9.11], [7.74, 10.53, 0.61], [5.32, 5.83, 10.29], [3.98, 3.71, 0.62], [7.18, 7.39, 1.35], [2.65, 9.96, 9.3], [5.48, 6.09, 6.75], [8.16, 10.58, 5.46], [7.68, 10.42, 8.65], [0.97, 2.2, 7.45], [8.35, 5.61, 6.47], [6.66, 1.75, 7.13], [1.15, 7.65, 3.56], [5.04, 3.31, 8.7], [4.43, 8.21, 8.0], [10.39, 10.59, 7.25], [7.66, 3.55, 4.29], [3.11, 9.27, 3.32], [8.69, 6.11, 3.53], [5.85, 5.22, 2.19], [1.44, 7.4, 9.26], [1.78, 0.5, 2.78]]}}, "density": {"method": "The volume that VASP's r²SCAN+rVV10 gave after the learned potential's quench.", "known_error": "It was 4% from the measured density (root mean square) in 45 oxide glasses and dense films.", "g_per_cm3": 6.36}, "thermal_conductivity": {"method": "Calculated by the harmonic theory of Allen and Feldman, in r²SCAN+rVV10 without spin, by our plane-wave PAW DFT code. That relaxed the cell's atoms again at its volume, to 0.003 eV/Å, and found its force constants by perturbation theory, at 500 eV and Γ. They were interpolated to 4×4×4 wavevectors, with the long-ranged forces of the Born charges. A mode's diffusivity sums its couplings to the others by the heat flux, and we gave that sum's delta function a Gaussian's standard deviation of 1.2 meV, which is four spacings of the lower half of the modes. The modes have Bose–Einstein statistics, and the structure is frozen at every temperature. Anharmonicity, the long free paths of sound waves, any electrons' heat and a film's interfaces are left out.", "known_error": "It usually reads low, and it failed its check on films. For about 55 bulk oxide glasses at room temperature, it gave a median 0.8 of the measured value, and 0.65 to 1.1 for eight in ten. About a quarter of those were measured as diffusivities, which we multiplied by our own heat capacities. For 19 oxide and nitride films the median was 0.8 too, but that range was 0.5 to 1.6, and it predicted the changes between one laboratory's films no better than assuming none. In–Zn and In–Ga–Zn oxides read 0.45 to 0.75, and no oxide of Hf or Zr could be checked. Other temperatures are nearly unchecked, and the cold values can be much lower still, as Si₃N₄'s was at 100 K.", "at_300_k_w_per_m_k": 0.749, "along_x_y_and_z_at_300_k_w_per_m_k": [0.724, 0.735, 0.787], "by_temperature_w_per_m_k": {"100 K": 0.352, "150 K": 0.497, "200 K": 0.608, "250 K": 0.689, "300 K": 0.749, "400 K": 0.824, "500 K": 0.868, "600 K": 0.894}}, "dielectric_response": {"method": "Perturbation theory in r²SCAN+rVV10 by our DFT code, on a shifted 2×2×2 mesh, with the ions' part from the harmonic modes at Γ. One soft mode can dominate that part in a cell.", "known_error": "These weren't themselves checked against measurements. In 356 oxide cells both constants were a median 2% above those of a method in VASP, whose static constant erred by about 25% against measured oxides. That one was 1.6 to 1.8 times too high for five of nine films with much La or Zr, and only 0.4 to 0.6 of the four highest measured constants, those of Nb₂O₅, SrTa₂O₆, LaLuO₃ and a bismuth borate.", "electronic_dielectric_constant": 3.68, "static_dielectric_constant": 15.9, "mean_born_charges_e": {"Al": 2.79, "Hf": 4.79, "La": 4.15, "O": -2.27}}, "run_times": ["r²SCAN+rVV10 relaxation, perturbation theory with a field and Allen–Feldman sums in our DFT code (102 atoms): 723 s on 16 vCPUs (AMD EPYC)."]}